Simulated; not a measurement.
{"formula": "Hf3Ni4Sb4", "space_group": "I-42m", "property": "surface energy and band edges", "of": {"face": "(0 0 1)", "terminations": ["2 Ni, with Sb at 1.29 Å beneath it as cut", "HfSb2, with 2 Ni at 1.54 Å beneath it as cut"]}, "method": {"name": "r²SCAN on a slab", "program": "dft"}, "notes": ["The slab's two sides differ, so its energy and stress are their means, and any pair of numbers is in the order of the terminations.", "The slab is bare and stoichiometric. A learned potential (PET-OMat) chose its cut.", "The values leave out spin–orbit coupling."], "caution": "Some of these results are doubtful; see the notes after them.", "structure": {"cell": {"a": 6.04, "c": 11.932}, "sites": [["Hf", "2a", 0, 0, 0], ["Hf", "4d", 0, 0.5, 0.25], ["Ni", "8i", 0.2393, 0.2393, 0.1292], ["Sb", "4c", 0, 0.5, 0], ["Sb", "4e", 0, 0, 0.2627]], "relaxed_in": "r²SCAN", "starting_structure": "a calculated one from the Open Quantum Materials Database", "slab": {"atoms": 33, "thickness_A": 17.9, "surface_cell": {"a": 6.04, "b": 6.04, "gamma": 90.0}}}, "values": {"mean_surface_energy_J_per_m2": null, "ionisation_energy_eV": null, "electron_affinity_eV": null}, "ground_state": {"method": "r²SCAN", "program": "dft", "energy_above_hull_meV_per_atom": 0, "magnetic_order": "none"}, "notes_on_the_results": {"notes": ["As cut, the slab has an electric field inside, from a polar cut or from charge that passes between its sides, and it wasn't relaxed. Another termination of this face needn't have one. Such a field tilts a slab's levels, and makes its energy depend on its thickness. So its figures are unreliable, and none is given as a value.", "The cut breaks 11.0 Ni–Sb (2.64 Å), 8.2 Hf–Sb (2.98 to 3.13 Å) and 5.5 Hf–Ni (2.56 Å) bonds per nm², for the two new faces together.", "The remaining notes are on the crystal's structure and ground state.", "Without spin–orbit coupling, a narrow gap in r²SCAN of a compound of Sb, Te, Hg or Tl can be too wide as well as too narrow."], "on_the_method": {"known_error": "None applies, since it gives no value."}}, "run_times": {"this_property": ["The learned potential PET-OMat, first guess at the structure, which DFT may not use (11 atoms): 15 s on 4 vCPUs (Intel Xeon).", "The learned potential PET-OMat, screening and relaxations of candidate slabs, 3 runs (at most 128 atoms): from 48 s (1 face) to 3.9 min (12 faces) on 16 vCPUs (AMD EPYC), summing to 5.8 min.", "r²SCAN relaxation in a fixed cell, 11 runs (cell with vacuum): from 38 s (22 atoms, 16 k-points, 6 steps) to 5.3 min (66 atoms, 24 k-points, 4 steps) on 16 vCPUs, summing to 19 min.", "r²SCAN single point, 19 runs: from 39 s (44 atoms, 6 k-points, cell with vacuum) to 3.6 min (33 atoms, 72 k-points, cell with vacuum) on 16 vCPUs (Intel Xeon), summing to 33 min.", "r²SCAN single point, 5 runs: from 46 s (11 atoms, 150 k-points) to 2.7 min (22 atoms, 105 k-points) on 4 vCPUs (Intel Xeon), summing to 8.3 min.", "r²SCAN single point with band energies, 2 runs (66 atoms, bands at 14 k-points, cell with vacuum): 6.2 min (45 k-points) and 8.2 min (15 k-points) on 16 vCPUs (Intel Xeon).", "r²SCAN single point with band energies, 2 runs (11 atoms, bands at 1 k-point): 16 s (75 k-points) and 21 s (5×5×5 k-mesh) on 4 vCPUs (Intel Xeon).", "HSE06 single point with band energies (11 atoms, 75 k-points, bands at 6 k-points): 26 s on 16 vCPUs (AMD EPYC).", "HSE06 single point, 4 runs (cell with vacuum): from 2.2 min (22 atoms, 12 k-points) to 9.9 min (44 atoms, 6 k-points) on 16 vCPUs, summing to 21 min.", "Together these used 25 vCPU-hours.", "These runs were for 5 cuts of its faces together."]}}